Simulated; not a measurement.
{"formula": "MgSnN2", "space_group": "Pna2_1", "property": "point defect", "of": {"defect": "Er on Mg's site"}, "method": {"name": "HSE06 supercell at one k-point, with the atoms held where r²SCAN left them after a search in PBEsol, and corrected for its size, with the 4f electrons of Er held in the core, as many as Er³⁺ has", "program": "VASP 6.6.1, with our DFT code for the band gap and the permittivities, and pydefect 0.10.1 for the correction", "known_error": "This sort of defect wasn't checked systematically, but donors' levels deeper than 0.1 eV were 0.3 eV from measured ones on average, and anion vacancies' 0.5 eV; any level at which the 4f shell of Er gains or loses an electron is missing, and so is any charge that needs one."}, "notes": ["Charges from +1 to −1 were calculated, in a supercell of 64 atoms whose images lie 10.6 Å apart. There, at one mean-value k-point, away from Γ, VASP relaxed ten defect structures with PBEsol, and then, with r²SCAN, the best at each charge that the defect held. A relaxation stops, often at its first step in the second functional, once it is predicted to gain under 4 meV more in the first or 8 meV in the second, and that gain is counted. One that runs out of steps may have up to 50 meV left. The size correction (after Kumagai and Oba) uses a static permittivity of 8.8 to 10.4 by axis.", "Only the nearest neighbours are listed, so longer bonds may be left out.", "A shallow level's depth isn't the hybrid's own, since the model takes its mass and permittivity from the study in r²SCAN.", "The remaining notes are on the crystal's structure and ground state.", "The gap in r²SCAN is typically 20 to 30% too narrow, by our tests."], "caution": "Some of these results are doubtful; see the notes after them.", "structure": {"cell": {"a": 5.913, "b": 6.878, "c": 5.477}, "sites": [["Mg", "4a", 0.0831, 0.1246, 0], ["Sn", "4a", 0.0834, 0.6257, 0.0029], ["N", "4a", 0.0788, 0.6221, 0.382], ["N", "4a", 0.0852, 0.1276, 0.3843]], "relaxed_in": "r²SCAN", "starting_structure": "a calculated one from the Materials Project"}, "values": {"host_band_gap_eV": 2.27, "stable_charges": [1, 0], "transition_levels": [{"charges": "+1/0", "above_valence_band_eV": 2.24, "below_conduction_band_eV": 0.03, "kind": "shallow donor"}]}, "ground_state": {"method": "r²SCAN", "program": "our DFT code", "energy_above_hull_meV_per_atom": 0, "magnetic_order": "none"}, "notes_on_the_results": {"notes": ["VASP then ran HSE06 on two of the defect's structures and on the perfect cell, with the atoms held. Those are the states that were stable in r²SCAN or might become so, and the hybrid hasn't tested any other charge. The valence-band top is the perfect cell's highest level, moved by r²SCAN's step from its k-point to the true top, and the gap of 2.3 eV is HSE06's by our DFT code. These values leave out spin–orbit coupling, which hardly changes the ground state's gap.", "As the Fermi level rises through the gap, the defect's charge goes from +1 to 0. (+1/0) is shallow: no deeper state of its electron was found, and a hydrogen-like model with a calculated band mass of 0.19 free-electron masses binds it by roughly 0.029 eV. No negative state was found to be stable in the gap.", "Counting from the valence-band top, the study from r²SCAN's energies, in the same gap, has (+1/0) shallow, about 0.029 eV from the conduction-band bottom by a hydrogen-like model.", "At a charge of +1, it has 4 N at 2.20 Å, where Mg had 4 N at 2.10 Å.", "In HSE06 some of the charge is in a band at a charge of 0, so that state is left out.", "The 4f electrons of Er are held in the core, so any band edge, level or trapping that they would bring is left out. At a charge of −1 the extra electrons spread widely from each of the search's usual starting structures that settled in PBEsol, whose conduction band lies too low. So four distorted starting structures were relaxed again at a k-point where that band lies 0.84 eV higher. None gave a settled structure with those electrons localised in the gap. A DX centre isn't ruled out.", "These further numbers aren't settled. A state at a charge of 0 isn't counted, since some of the charge is in a band. If it is counted, then by HSE06's own states, at +1 and 0, (+1/0) lies 0.62 eV inside the conduction band. The energy of so spread an electron depends on the cell. At its one k-point, the perfect crystal's lowest empty level lies 0.99 eV above the conduction-band bottom, and the electron gains up to 0.15 eV by exchange with itself."]}, "run_times": {"this_property": ["Our DFT code, r²SCAN single point (16 atoms, 48 k-points): 25 s on 4 vCPUs (AMD EPYC 7R43).", "Our DFT code, HSE06 single point (16 atoms, 54 k-points): 64 s on 16 vCPUs (Intel Xeon).", "Our DFT code, r²SCAN single point with band energies (16 atoms, 108 k-points, bands at 4 k-points): 27 s on 4 vCPUs (Intel Xeon Platinum 8488C).", "Our DFT code, r²SCAN DFPT Γ-point phonons, permittivity and Born charges with their ground state (16 atoms, 72 k-points, 294-point k-mesh for the density and further k-points of its own for the field's response): 64 s on 16 vCPUs (AMD EPYC).", "pydefect, finite-size charge corrections, 10 runs: 2 s each on 4 vCPUs, summing to 20 s.", "Its runs, timed or not, include those on the perfect crystal, and the semilocal search for the defect's structures."]}}